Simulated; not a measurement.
{"material": "amorphous Sc₂O₃", "defect": "O vacancy", "method": "These results are calculated by density functional theory, in the hybrid HSE06 unless a key names another functional. The film is modelled by 6 periodic cells, with no surface, which were chosen from 11 for a low energy and a wide gap. First the learned potential PET-MAD-S 1.6 quenched them from the melt at about 300 K/ps, with springs to keep hot anions from pairing. r²SCAN then aged each by keeping whichever of over 100 local disturbances lowered it, and r²SCAN+rVV10 relaxed it to zero stress. Plain r²SCAN then relaxed its atoms once more. Each site is a random O atom of a cell. The film only relaxes about the defect, and isn't melted or annealed with it. The search can move the defect by a bond or more, and to another place at each charge. Our plane-wave PAW DFT code relaxed each charge at fixed volume and spin, first in r²SCAN (500 eV) from distorted starts and from the neighbouring charges' structures, and then in HSE06 (450 eV) from the best of those, at Γ. Spin–orbit coupling and zero-point motion are left out. Charged cells have Kumagai and Oba's correction, and vertical levels that of Gake et al., both in our own code, with the film's dielectric constants from perturbation theory in r²SCAN, at Γ in one to three of its cells.", "known_error": "In our tests, mostly on vacancies, H and main-group guests in oxides and nitrides, a site's thermodynamic level in HSE06 moved by 0.05 eV in VASP at the same structures (root mean square), by 0.2 in a cell four times as large, and by 0.2 with 60% more starts, which moved a mean of six sites by 0.1. Most hardly moved, and a few by 1 eV or more. Those starts moved HSE06's vertical levels by 0.4 eV, and formation energies in both HSE06 and r²SCAN by 0.2, apart from two sites in Si₃N₄. Where we compared them, HSE06's gaps of such cells lay from about 1.5 eV under measured ones (SiO₂ and AlN) to about 1 over (Nb₂O₅), so whether a level near an edge is in a real film's gap isn't settled.", "check_against_measurements": "In HSE06, eleven vertical levels in amorphous oxides were 0.9 eV from measured absorption, photoemission and detrapping energies (root mean square), which misses our bar of 0.6, though an absorption also has the attraction that these leave out. The error in a change was 1.2 eV, against 2.1 for predicting none. HSE06's thermodynamic levels in two silicate glasses failed against redox potentials in melts: under 80% of pairs were in order, and changes were worse than predicting none. A melt compensates each charge and these cells don't, and the errors follow the defect's charge, by about 1 eV for each unit.", "definitions": "A level is the Fermi level at which two relaxed charges are equal in energy, whatever barrier lies between them. A vertical level keeps the atoms of its first charge, and has no attraction between electron and hole. Each method's edges are its own highest filled and lowest empty levels of the same cell with nothing added. They can be tail states, and they and the film's own traps can lie on the miscoordinated atoms that a fast quench leaves. U is the level at which a charge gains an electron less that at which it loses one. It is given only at sites where every carrier is on or beside the defect, so its mean needn't be the difference of the mean levels. A carrier counts as spread if under about half of it lies in a sphere of 15 atoms' volume. So small a cell can't hold a shallow, hydrogen-like state. A state with no unpaired electron is spin-restricted. Each method has its own state of each charge, which is the lowest that it found, except that one with a spread carrier has to be 0.7 eV lower to count, and one with a carrier trapped elsewhere 0.5 eV. Charges that weren't tried can be lower, as the film itself can trap further carriers. A bond is any contact within 0.45 Å of the covalent radii's sum that no third atom bridges at over 80°. Formation energies have the Fermi level at the method's own valence edge, and exchange atoms with O₂ molecules. They leave out what the glass itself gained, where undoing the defect shows a gain. That as first relaxed is of the vacancy where it was made, with no search.", "charges_tried": ["+2", "+1", "0", "−1", "−2"], "sites": 6, "levels": [{"charges": "+2/+1", "above_valence_edge_in_hse06_ev": {"mean": 4.23, "standard_deviation": 0.29, "sites": 6}, "below_conduction_edge_in_hse06_ev": {"mean": 1.25, "standard_deviation": 0.34, "sites": 6}, "above_valence_edge_by_site_in_hse06_ev": [4.41, 4.0, 3.89, 4.31, 4.67, 4.11], "above_valence_edge_in_r2scan_ev": {"mean": 3.41, "standard_deviation": 0.32, "sites": 6}}, {"charges": "+1/0", "above_valence_edge_in_hse06_ev": {"mean": 4.34, "standard_deviation": 0.22, "sites": 6}, "below_conduction_edge_in_hse06_ev": {"mean": 1.15, "standard_deviation": 0.2, "sites": 6}, "above_valence_edge_by_site_in_hse06_ev": [4.56, 4.23, 4.35, 4.46, 3.97, 4.46], "above_valence_edge_in_r2scan_ev": {"mean": 3.56, "standard_deviation": 0.17, "sites": 6}}, {"charges": "0/−1", "above_valence_edge_in_hse06_ev": {"mean": 5.03, "standard_deviation": 0.22, "sites": 6}, "below_conduction_edge_in_hse06_ev": {"mean": 0.45, "standard_deviation": 0.2, "sites": 6}, "above_valence_edge_by_site_in_hse06_ev": [5.03, 4.98, 4.77, 5.41, 4.89, 5.12], "above_valence_edge_where_all_carriers_are_on_or_beside_the_defect_in_hse06_ev": {"mean": 5.09, "standard_deviation": 0.2, "sites": 5}, "above_valence_edge_in_r2scan_ev": {"mean": 4.14, "standard_deviation": 0.24, "sites": 6}, "notes_on_hse06": ["At 1 of the 6 sites a carrier lies mainly on the film's atoms beyond the defect's first neighbours at charge −1, in a trap that the film has anyway or that the defect made, or the defect has moved."]}, {"charges": "−1/−2", "above_valence_edge_in_hse06_ev": {"mean": 5.27, "standard_deviation": 0.14, "sites": 6}, "below_conduction_edge_in_hse06_ev": {"mean": 0.21, "standard_deviation": 0.2, "sites": 6}, "above_valence_edge_by_site_in_hse06_ev": [5.37, 5.29, 5.45, 5.11, 5.11, 5.3], "above_valence_edge_where_all_carriers_are_on_or_beside_the_defect_in_hse06_ev": {"mean": 5.27, "standard_deviation": 0.11, "sites": 4}, "above_valence_edge_in_r2scan_ev": {"mean": 4.25, "standard_deviation": 0.21, "sites": 6}, "notes_on_hse06": ["At 1 of the 6 sites it lies above the conduction edge, so charge −2 is at best metastable.", "At 1 of the 6 sites a carrier lies mainly on the film's atoms beyond the defect's first neighbours at charge −1, in a trap that the film has anyway or that the defect made, or the defect has moved.", "At 1 of the 6 sites a carrier lies mainly on the film's atoms beyond the defect's first neighbours at charge −2, in a trap that the film has anyway or that the defect made, or the defect has moved."]}, {"charges": "+2/0", "above_valence_edge_in_hse06_ev": {"mean": 4.29, "standard_deviation": 0.15, "sites": 6}, "below_conduction_edge_in_hse06_ev": {"mean": 1.2, "standard_deviation": 0.19, "sites": 6}, "above_valence_edge_by_site_in_hse06_ev": [4.49, 4.11, 4.12, 4.39, 4.32, 4.29], "above_valence_edge_in_r2scan_ev": {"mean": 3.49, "standard_deviation": 0.16, "sites": 6}}, {"charges": "0/−2", "above_valence_edge_in_hse06_ev": {"mean": 5.15, "standard_deviation": 0.09, "sites": 6}, "below_conduction_edge_in_hse06_ev": {"mean": 0.33, "standard_deviation": 0.12, "sites": 6}, "above_valence_edge_by_site_in_hse06_ev": [5.2, 5.13, 5.11, 5.26, 5.0, 5.21], "above_valence_edge_where_all_carriers_are_on_or_beside_the_defect_in_hse06_ev": {"mean": 5.13, "standard_deviation": 0.08, "sites": 5}, "above_valence_edge_in_r2scan_ev": {"mean": 4.19, "standard_deviation": 0.14, "sites": 6}, "notes_on_hse06": ["At 1 of the 6 sites a carrier lies mainly on the film's atoms beyond the defect's first neighbours at charge −2, in a trap that the film has anyway or that the defect made, or the defect has moved."]}], "vertical_levels": [{"from_charge": "+2", "to_charge": "+1", "above_valence_edge_in_hse06_ev": {"mean": 5.2, "standard_deviation": 0.2, "sites": 5}, "below_conduction_edge_in_hse06_ev": {"mean": 0.31, "standard_deviation": 0.14, "sites": 5}, "above_valence_edge_by_site_in_hse06_ev": [5.46, 5.19, 4.93, 5.31, null, 5.13], "notes_on_hse06": ["At 1 of the 6 sites there is no value, as a carrier lay away from the defect, the orbital nearest the gap wasn't the defect's, the changed state wasn't found on it, or a calculation failed. The mean leaves such sites out."]}, {"from_charge": "+1", "to_charge": "+2", "above_valence_edge_in_hse06_ev": {"mean": 2.81, "standard_deviation": 0.3, "sites": 6}, "below_conduction_edge_in_hse06_ev": {"mean": 2.68, "standard_deviation": 0.33, "sites": 6}, "above_valence_edge_by_site_in_hse06_ev": [3.08, 2.34, 2.72, 3.1, 2.65, 2.96]}, {"from_charge": "+1", "to_charge": "0", "above_valence_edge_in_hse06_ev": {"mean": 5.2, "standard_deviation": 0.15, "sites": 6}, "below_conduction_edge_in_hse06_ev": {"mean": 0.29, "standard_deviation": 0.16, "sites": 6}, "above_valence_edge_by_site_in_hse06_ev": [5.41, 5.05, 5.08, 5.28, 5.07, 5.28]}, {"from_charge": "0", "to_charge": "+1", "above_valence_edge_in_hse06_ev": {"mean": 3.39, "standard_deviation": 0.27, "sites": 6}, "below_conduction_edge_in_hse06_ev": {"mean": 2.09, "standard_deviation": 0.25, "sites": 6}, "above_valence_edge_by_site_in_hse06_ev": [3.58, 3.32, 3.49, 3.56, 2.87, 3.55]}, {"from_charge": "0", "to_charge": "−1", "above_valence_edge_in_hse06_ev": {"mean": 5.79, "sites": 1}, "below_conduction_edge_in_hse06_ev": {"mean": -0.2, "sites": 1}, "above_valence_edge_by_site_in_hse06_ev": [5.79, null, null, null, null, null], "notes_on_hse06": ["At 1 of the 6 sites it lies within the conduction band.", "At 5 of the 6 sites there is no value, as a carrier lay away from the defect, the orbital nearest the gap wasn't the defect's, the changed state wasn't found on it, or a calculation failed. The mean leaves such sites out."]}, {"from_charge": "−1", "to_charge": "0", "above_valence_edge_in_hse06_ev": {"mean": 4.23, "standard_deviation": 0.11, "sites": 5}, "below_conduction_edge_in_hse06_ev": {"mean": 1.29, "standard_deviation": 0.18, "sites": 5}, "above_valence_edge_by_site_in_hse06_ev": [4.2, 4.13, null, 4.41, 4.17, 4.23], "notes_on_hse06": ["At 1 of the 6 sites there is no value, as a carrier lay away from the defect, the orbital nearest the gap wasn't the defect's, the changed state wasn't found on it, or a calculation failed. The mean leaves such sites out."]}, {"from_charge": "−1", "to_charge": "−2", "above_valence_edge_in_hse06_ev": {"mean": 5.96, "standard_deviation": 0.03, "sites": 2}, "below_conduction_edge_in_hse06_ev": {"mean": -0.34, "standard_deviation": 0.02, "sites": 2}, "above_valence_edge_by_site_in_hse06_ev": [5.94, 5.99, null, null, null, null], "notes_on_hse06": ["At 2 of the 6 sites it lies within the conduction band.", "At 4 of the 6 sites there is no value, as a carrier lay away from the defect, the orbital nearest the gap wasn't the defect's, the changed state wasn't found on it, or a calculation failed. The mean leaves such sites out."]}, {"from_charge": "−2", "to_charge": "−1", "above_valence_edge_in_hse06_ev": {"mean": 4.45, "standard_deviation": 0.2, "sites": 5}, "below_conduction_edge_in_hse06_ev": {"mean": 1.03, "standard_deviation": 0.19, "sites": 5}, "above_valence_edge_by_site_in_hse06_ev": [4.67, 4.38, 4.15, null, 4.49, 4.55], "notes_on_hse06": ["At 1 of the 6 sites there is no value, as a carrier lay away from the defect, the orbital nearest the gap wasn't the defect's, the changed state wasn't found on it, or a calculation failed. The mean leaves such sites out."]}], "u_by_charge_in_hse06_ev": {"+1": {"mean": 0.11, "standard_deviation": 0.42, "sites": 6}, "0": {"mean": 0.75, "standard_deviation": 0.2, "sites": 5}, "−1": {"mean": 0.26, "standard_deviation": 0.08, "sites": 4}}, "neutral_formation_energy_as_first_relaxed_in_hse06_ev": {"mean": 6.38, "standard_deviation": 0.24, "sites": 6}, "neutral_formation_energy_as_first_relaxed_in_r2scan_ev": {"mean": 6.6, "standard_deviation": 0.29, "sites": 6}, "states_in_hse06": [{"charge": "+2", "sites_where_it_is_the_lowest_of_the_charges_tried_somewhere_in_the_gap": 6, "sites_by_unpaired_electrons": {"0": 6}, "formation_energy_in_hse06_ev": {"mean": -2.42, "standard_deviation": 0.39, "sites": 6}, "formation_energy_in_r2scan_ev": {"mean": -0.62, "standard_deviation": 0.41, "sites": 6}}, {"charge": "+1", "sites_by_where_its_carriers_lie": {"on or beside the defect": 6}, "sites_where_it_is_the_lowest_of_the_charges_tried_somewhere_in_the_gap": 5, "sites_by_unpaired_electrons": {"1": 6}, "sites_by_element_with_most_spin": {"Sc": 6}, "formation_energy_in_hse06_ev": {"mean": 1.82, "standard_deviation": 0.28, "sites": 6}, "formation_energy_in_r2scan_ev": {"mean": 2.79, "standard_deviation": 0.27, "sites": 6}}, {"charge": "0", "sites_by_where_its_carriers_lie": {"on or beside the defect": 6}, "sites_where_it_is_the_lowest_of_the_charges_tried_somewhere_in_the_gap": 6, "sites_by_unpaired_electrons": {"0": 6}, "formation_energy_in_hse06_ev": {"mean": 6.16, "standard_deviation": 0.16, "sites": 6}, "formation_energy_in_r2scan_ev": {"mean": 6.36, "standard_deviation": 0.16, "sites": 6}}, {"charge": "−1", "sites_by_where_its_carriers_lie": {"on or beside the defect": 5, "some trapped elsewhere in the film": 1}, "sites_where_it_is_the_lowest_of_the_charges_tried_somewhere_in_the_gap": 5, "sites_by_unpaired_electrons": {"1": 6}, "sites_by_element_with_most_spin": {"Sc": 6}, "formation_energy_in_hse06_ev": {"mean": 11.19, "standard_deviation": 0.19, "sites": 6}, "formation_energy_in_r2scan_ev": {"mean": 10.49, "standard_deviation": 0.19, "sites": 6}}, {"charge": "−2", "sites_by_where_its_carriers_lie": {"on or beside the defect": 5, "some trapped elsewhere in the film": 1}, "sites_where_it_is_the_lowest_of_the_charges_tried_somewhere_in_the_gap": 5, "sites_by_unpaired_electrons": {"0": 6}, "formation_energy_in_hse06_ev": {"mean": 16.46, "standard_deviation": 0.21, "sites": 6}, "formation_energy_in_r2scan_ev": {"mean": 14.74, "standard_deviation": 0.24, "sites": 6}}], "film": {"cells": 6, "atoms_in_a_cell": {"O": 63, "Sc": 42}, "atoms_of_all_its_cells_by_number_of_bonds_in_r2scan": {"O": {"3": 54, "4": 289, "5": 35}, "Sc": {"5": 50, "6": 171, "7": 31}}, "density_in_r2scan_rvv10_g_per_cm3": 3.82, "static_dielectric_constant_in_r2scan": 20.23, "electronic_dielectric_constant_in_r2scan": 4.37, "gap_in_hse06_ev": 5.48, "gap_in_r2scan_ev": 4.2, "cells_found_to_trap_one_hole_stably_with_nothing_added_in_hse06": "6 of 6", "level_of_that_hole_above_valence_edge_in_hse06_ev": {"mean": 0.9, "standard_deviation": 0.07, "sites": 6}, "cells_found_to_trap_one_electron_stably_with_nothing_added_in_hse06": "6 of 6", "level_of_that_electron_above_valence_edge_in_hse06_ev": {"mean": 4.99, "standard_deviation": 0.14, "sites": 6}}, "run_times": ["a batch of r²SCAN relaxations in our DFT code, 177 runs (104 to 105 atoms): 11 to 804 s each on 16 vCPUs (AMD EPYC, Intel Xeon).", "a batch of HSE06 relaxations in our DFT code, 46 runs (2 to 105 atoms): 22 to 704 s each on 16 vCPUs (AMD EPYC).", "a batch of HSE06 single points in our DFT code, 6 runs (104 atoms): 253 to 522 s each on 16 vCPUs (AMD EPYC)."]}